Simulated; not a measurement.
{"formula": "CsNiPdF5", "space_group": "Imma", "property": "band gap and magnetic moments under pressure", "method": {"name": "r²SCAN+U (U = 2.4 eV on Ni), from cells of slightly less and more volume with the shape and atoms relaxed, at 0 K", "program": "dft", "known_error": "In our tests of r²SCAN on nine mostly stiff crystals without moments, the gap's dE/d ln V was on average 1.0 eV from the measured one and its dE/dP 7 meV per GPa, though a soft crystal's error per GPa can be many times that, and those tests say nothing of a magnet's slopes."}, "notes": ["The remaining notes are on the crystal's structure and ground state.", "In our tests on five chlorides and bromides, the gap in r²SCAN with a U was up to 1.5 eV too narrow. We have tested no fluoride, whose gap may be several eV too narrow.", "r²SCAN+U can choose the wrong magnetic order, or give one to a crystal that really has none."], "structure": {"cell": {"a": 6.464, "b": 7.544, "c": 10.553}, "sites": [["Cs", "4e", 0, 0.25, 0.6179], ["Ni", "4a", 0, 0, 0], ["Pd", "4c", 0.25, 0.25, 0.25], ["F", "4e", 0, 0.25, 0.9308], ["F", "16j", 0.2291, 0.0638, 0.1196]], "relaxed_in": "r²SCAN+U (U = 2.4 eV on Ni)", "starting_structure": "a calculated one from the Materials Project"}, "values": {"gap_slope_with_pressure_meV_per_GPa": -83.8, "gap_slope_with_log_volume_eV": 3.5, "least_direct_gap_slope_with_log_volume_eV": 3.05, "log_moment_slope_with_log_volume": 0.02, "hydrostatic_bulk_modulus_GPa": 41.8}, "ground_state": {"method": "r²SCAN+U", "program": "dft", "energy_above_hull_meV_per_atom": 0, "band_gap_eV": 1.13, "magnetic_order": "antiferromagnetic"}, "notes_on_the_results": {"notes": ["With 2% less and more volume (steps of 0.02 in ln V), and the shape and atoms relaxed, in the same magnetic order, the pressure changes by +0.88 and −0.79 GPa, which is a bulk modulus of 41.8 GPa. Each 1% of volume changes a by 0.80%, b by −0.02% and c by 0.22%.", "The r²SCAN+U gap changes by −72 meV when squeezed and by +69 meV when stretched, so dE/d ln V is 3.50 eV and dE/dP is −83.8 meV per GPa.", "The least direct gap changes by −63 meV when squeezed and by +59 meV when stretched, so its dE/d ln V is 3.05 eV and its dE/dP is −73.0 meV per GPa.", "The integral of the spin density's size, which is 0.26 μB per atom, changes by −0.04% when squeezed and by +0.04% when stretched, so d ln m/d ln V is 0.02."]}, "run_times": {"this_property": ["r²SCAN+U relaxation in a fixed cell, 6 runs (16 atoms, 144 k-points, spin-polarised): from 34 s to 52 s (both of those: 4 steps) on 16 vCPUs (AMD EPYC), summing to 4.0 min.", "r²SCAN+U single point with band energies, 3 runs (16 atoms, 144 k-points, bands at 50 k-points, spin-polarised): 21 to 24 s each on 16 vCPUs (AMD EPYC), summing to 67 s.", "Together these used 82 vCPU-minutes."]}}